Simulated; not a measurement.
{"formula": "Ca3Ta2O8", "space_group": "Cmce", "property": "electric field gradients and quadrupole couplings", "method": {"name": "r²SCAN", "program": "dft", "known_error": "In our tests on 74 crystals, 83 quadrupole couplings of various elements lay typically 10% from the measured ones, and within 25% four times in five, though small ones can be far off."}, "notes": ["The gradients are for atoms at rest. Vzz is the tensor's principal value of largest size. A coupling is the size of eQVzz/h, for the isotope's tabulated quadrupole moment Q (Stone, IAEA, INDC(NDS)-0833, 2021). A site's number counts its element's sites in the structure's order.", "Spin–orbit coupling is left out, which can move the gradients at and beside Ta. In our tests it moved some heavy elements' by next to nothing, and Bi's in Bi₂Se₃ by over half.", "The remaining notes are on the crystal's structure and ground state.", "In a wide-gap oxide of Ti, V, Nb, Ta, Mo or W, the gap in r²SCAN is typically 0 to 15% below the measured edge of absorption, by our tests."], "caution": "Some of these results are doubtful; see the notes after them.", "structure": {"cell": {"a": 6.791, "b": 12.611, "c": 9.216}, "sites": [["Ca", "4a", 0, 0, 0], ["Ca", "8e", 0.25, 0.142, 0.25], ["Ta", "8f", 0, 0.1148, 0.6179], ["O", "8f", 0, 0.0024, 0.252], ["O", "8f", 0, 0.2406, 0.7211], ["O", "16g", 0.2209, 0.114, 0.5015]], "relaxed_in": "r²SCAN", "starting_structure": "a calculated one from the Alexandria database"}, "values": {"sites": {"Ca1": {"Vzz_1e21_V_per_m2": 3.48, "asymmetry": 0.24, "isotope": "43Ca", "quadrupole_coupling_size_MHz": 3.44, "highest_NQR_line_MHz": 0.732}, "Ca2": {"Vzz_1e21_V_per_m2": -0.23, "asymmetry": 0.08, "isotope": "43Ca", "quadrupole_coupling_size_MHz": 0.223, "highest_NQR_line_MHz": 0.048}, "Ta": {"Vzz_1e21_V_per_m2": -2.92, "asymmetry": 0.81, "isotope": "181Ta", "quadrupole_coupling_size_MHz": 224, "highest_NQR_line_MHz": 44.5}, "O1": {"Vzz_1e21_V_per_m2": 1.8, "asymmetry": 0.66, "Vzz_axis": "towards a neighbouring Ta", "isotope": "17O", "quadrupole_coupling_size_MHz": 1.12, "highest_NQR_line_MHz": 0.312}, "O2": {"Vzz_1e21_V_per_m2": 1.04, "asymmetry": 0.47, "Vzz_axis": "towards a neighbouring Ta", "isotope": "17O", "quadrupole_coupling_size_MHz": 0.641, "highest_NQR_line_MHz": 0.185}, "O3": {"Vzz_1e21_V_per_m2": -1.17, "asymmetry": 0.87, "Vzz_axis": "at 85° to its shortest bond (to Ta)", "isotope": "17O", "quadrupole_coupling_size_MHz": 0.726, "highest_NQR_line_MHz": 0.196}}}, "ground_state": {"method": "r²SCAN", "program": "dft", "energy_above_hull_meV_per_atom": 95, "magnetic_order": "none"}, "notes_on_the_results": {"notes": ["By Löwdin's projections, O1's p orbital along the axis of Vzz holds 1.62 electrons, and the two across it 1.70 each on average; O2's p orbital along the axis of Vzz holds 1.60 electrons, and the two across it 1.68 each on average; O3's p orbital along the axis of Vzz holds 1.68 electrons, and the two across it 1.64 each on average. These counts move charge from anions to cations, so they compare only between sites with like neighbours, and to about 0.03 electron. In our tests an imbalance of under 0.2 electron followed the gradient poorly.", "Where the asymmetry is near 1, Vzz's sign and axis say little.", "The remaining notes are on the crystal's structure and ground state.", "Another structure of this formula, one from the Materials Project in space group I4_1/a, lies 70 meV per atom below the crystal."]}, "run_times": {"this_property": ["r²SCAN single point with electric field gradients (26 atoms, 96 k-points): 9 s on 16 vCPUs (AMD EPYC).", "r²SCAN single point (26 atoms, 96 k-points): 16 s on 16 vCPUs (AMD EPYC).", "Together these used 6.7 vCPU-minutes."]}}